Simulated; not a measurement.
{"material": "amorphous SiO₂/largely crystalline HfO₂ with an oxide layer of 50% Ti and 50% U", "family": "dipole layers between amorphous silica and largely crystalline hafnia", "design": {"dopant": "U", "codopant": "Ti", "share": 50}, "added_cations_1e14_per_cm2": {"Ti": 3.63, "U": 3.63}, "method": "Learned potentials made this structure. NEP89 quenched the two films, and PET-MAD relaxed them, and then, with every mass set to 25 u, melted the middle of the stack at 5000 K, held it at 3200 K for 4.5 ps, cooled it to 1400 K in 9 ps and then to 100 K, and relaxed it. r²SCAN at 500 eV (PAW, Γ point, dipole correction) then relaxed it for up to 12 steps, towards 0.12 eV/Å. Atoms tagged 0 stayed where the potentials put them, and those tagged 2 moved as one body. The undoped stacks' and crystalline oxides' values were calculated beforehand in the DFT code, with the same PAW files. A threshold shift is the vacuum step of a blank, which is the same stack with a layer of HfO₂, less this stack's.", "check_against_measurements": "This method missed its check: for six elements, differences between mean shifts were 0.32 V off, where 0.25 was allowed and predicting no change gives 0.44. That supports a large change's direction, and not its size. The other quantities are unchecked. Measured with Ti alone, in other stacks: about +0.25 V for 1 nm of its oxide (Maeng et al., Applied Physics Letters 96, 082905, 2010). No measured shift was compared for U.", "limits": "There is no silicon channel, gate metal or fixed charge, and the layer was put at the interface by hand. The potentials have no explicit long-range electrostatics. PET-MAD's energies favour large dipoles more than r²SCAN's do, so it probably exaggerates differences between layers. The slab's free faces can set its gap. The melt's height is fixed by an assumed volume for each oxide, which the added thickness mostly repeats.", "note": "This is one small glass. Its step scatters from glass to glass by 0.6 to 1.2 V, depending on the layer, so only the mean of many is a prediction. A state's shares are as the DFT code divides it among the atoms, and another division would give other shares.", "zero_of_the_shifts": "The blank only adds HfO₂ to HfO₂, which should shift nothing, yet its vacuum step lies 0.26 ± 0.05 V from that of the stack with no layer, for an unknown cause. So the zero of these shifts is unsure by about that much, and those from the blank were mostly more negative than the measured ones. This layer's mean shift is negative from the blank and positive from the stack with no layer, so the calculation doesn't show which way it moves a threshold.", "threshold_shift_of_all_cells_V": {"mean": -0.193, "standard_error": 0.068, "cells": 116, "mean_from_the_stack_with_no_layer": 0.072}, "r2SCAN": {"vacuum_step_hafnia_less_silica_eV": -0.878, "slab_gap_eV": 1.035, "highest_filled_state_shares": {"O": 0.95, "Si": 0.0, "Hf": 0.05, "Ti": 0.0, "U": 0.0}, "lowest_empty_state_shares": {"O": 0.09, "Si": 0.0, "Hf": 0.0, "Ti": 0.0, "U": 0.91}, "threshold_shift_V": -1.508, "largest_force_left_eV_per_angstrom": 0.332, "dopants": {"Ti": {"effective_coordination_number": 4.35, "oxygen_bond_angstrom": 1.888, "share_of_its_oxygens_on_Si": 0.3, "share_of_its_oxygens_on_Hf": 0.6}, "U": {"effective_coordination_number": 4.52, "oxygen_bond_angstrom": 2.018, "share_of_its_oxygens_on_Si": 0.33, "share_of_its_oxygens_on_Hf": 0.44}}, "Si_O_Si_bridges": 38, "oxygens_on_one_Si": 20, "O_O_bonds": 0}, "structure_from_the_learned_potentials": {"cell_angstrom": [10.5, 10.5, 30.0], "elements": "O Si Si Si O O O Si O O O Si Si O Si O Si Si Si O Si O O Si O O O Si Si O O O O O Si O O Si O O Si O O O O Si O O Si O O O O Si O Si O O O Si Si O O Si O O O O O O O O Hf O O Hf O O O O Hf O O Hf Hf O Hf O O O Hf O Hf O O O O O Hf O Hf O O O Hf O O Hf O O Hf Hf O O Hf O O O O Hf Hf O O O O Hf O Hf O O Hf O O O Hf O O O Hf O Hf O O Hf O O O O O O Ti O O O O O O O O O O Ti O U O O U U Ti O Ti U", "tags": "1110001111100100011011100101100111000101100000110010101100000111001000012121221112122112221111122121211122121111212222112211112222121122222211211111111111111111111111111111", "positions_angstrom": [[9.347, 6.48, 17.057], [4.676, 6.571, 13.946], [6.453, 7.249, 9.429], [1.159, 3.825, 6.217], [6.919, 7.622, 6.233], [6.469, 1.469, 6.454], [0.074, 4.229, 10.21], [0.981, 4.573, 11.527], [1.936, 5.846, 11.243], [7.236, 0.438, 11.262], [2.956, 8.273, 10.774], [8.874, 3.632, 6.542], [10.361, 4.846, 8.718], [1.902, 6.16, 16.236], [3.841, 4.795, 6.021], [1.033, 4.197, 7.804], [7.846, 0.888, 7.131], [8.051, 1.283, 10.163], [4.186, 9.23, 10.296], [4.77, 3.497, 5.622], [10.079, 8.155, 13.23], [9.649, 1.052, 10.166], [0.986, 7.862, 12.484], [8.081, 8.376, 7.116], [1.217, 0.791, 8.454], [5.398, 2.109, 12.252], [1.856, 8.238, 7.634], [8.265, 9.746, 17.239], [0.363, 0.079, 9.668], [8.982, 2.022, 6.836], [10.392, 9.069, 9.086], [5.948, 6.484, 12.901], [5.498, 8.296, 10.199], [7.594, 4.351, 12.503], [2.26, 1.358, 7.351], [3.602, 4.779, 7.62], [3.718, 9.927, 8.844], [5.884, 0.524, 12.164], [2.317, 4.683, 5.428], [7.515, 2.819, 10.286], [2.438, 10.344, 15.04], [7.567, 8.204, 8.676], [1.594, 2.268, 6.202], [10.159, 4.002, 5.591], [4.715, 6.122, 5.699], [6.066, 3.047, 6.505], [2.097, 3.39, 11.973], [4.598, 10.348, 11.391], [0.318, 7.854, 8.11], [0.245, 6.421, 8.884], [1.128, 0.07, 11.134], [8.157, 9.908, 6.575], [4.549, 4.434, 12.501], [4.162, 3.597, 8.562], [10.481, 4.695, 12.806], [2.345, 7.278, 11.901], [7.372, 3.883, 5.98], [3.384, 2.216, 8.163], [7.768, 0.681, 8.717], [3.17, 9.232, 7.468], [5.41, 7.195, 6.709], [4.335, 3.922, 10.105], [3.408, 7.1, 13.094], [0.537, 0.419, 12.645], [5.585, 6.609, 8.224], [2.811, 0.039, 6.574], [10.242, 1.923, 16.884], [9.612, 7.793, 6.989], [8.996, 4.578, 7.865], [4.389, 8.449, 6.777], [5.712, 3.369, 8.077], [10.062, 7.611, 14.728], [4.367, 0.213, 24.143], [4.404, 2.33, 14.932], [5.839, 0.214, 22.758], [2.847, 0.359, 20.374], [3.074, 8.97, 24.515], [8.359, 7.212, 22.564], [2.209, 2.171, 20.935], [8.029, 0.503, 16.276], [8.28, 2.461, 16.864], [8.363, 3.713, 22.565], [1.886, 9.023, 20.768], [4.367, 3.714, 24.146], [6.951, 5.466, 23.049], [10.02, 1.907, 20.951], [7.17, 3.788, 19.864], [5.834, 7.214, 22.756], [0.268, 1.963, 24.566], [0.268, 8.965, 24.568], [5.7, 9.539, 15.283], [7.588, 4.346, 17.818], [0.168, 3.711, 20.547], [6.954, 8.763, 20.921], [3.142, 5.569, 18.807], [3.114, 0.214, 22.557], [5.515, 8.962, 24.571], [5.53, 6.09, 17.174], [9.619, 3.713, 24.146], [7.405, 7.277, 18.892], [1.701, 5.468, 23.044], [3.509, 1.628, 18.802], [7.017, 2.004, 20.964], [4.785, 10.33, 20.097], [1.704, 1.965, 23.043], [0.583, 7.217, 22.753], [7.282, 8.595, 16.57], [6.954, 1.964, 23.051], [3.904, 9.927, 14.623], [9.443, 9.428, 20.34], [0.618, 7.63, 16.419], [2.245, 6.992, 19.973], [5.839, 3.714, 22.759], [7.067, 5.541, 20.953], [1.703, 8.966, 23.041], [0.588, 0.215, 22.752], [0.266, 5.465, 24.568], [5.512, 5.465, 24.572], [1.729, 5.178, 20.895], [8.529, 0.799, 20.39], [9.617, 7.214, 24.145], [8.365, 0.208, 22.565], [4.285, 7.789, 19.598], [5.207, 3.777, 19.669], [3.316, 3.422, 17.29], [1.456, 1.838, 17.656], [3.112, 3.716, 22.562], [9.622, 0.211, 24.145], [8.325, 5.466, 24.519], [8.328, 1.966, 24.52], [3.277, 3.645, 19.602], [3.072, 5.47, 24.515], [4.208, 5.257, 14.815], [5.062, 10.308, 17.108], [6.952, 8.964, 23.049], [3.107, 7.223, 22.56], [0.586, 3.716, 22.753], [3.075, 1.967, 24.514], [4.364, 7.216, 24.144], [5.516, 1.964, 24.572], [3.562, 5.328, 16.773], [0.078, 7.227, 20.012], [8.325, 8.963, 24.522], [8.595, 6.91, 20.488], [6.106, 2.303, 17.01], [5.212, 7.652, 15.024], [7.548, 10.145, 18.697], [1.193, 3.436, 18.872], [6.279, 10.371, 13.579], [9.225, 4.924, 20.06], [10.356, 3.29, 14.025], [8.418, 2.249, 18.897], [9.992, 9.78, 13.117], [8.815, 7.422, 12.498], [1.643, 3.302, 14.619], [2.61, 0.983, 16.218], [1.248, 0.276, 18.968], [7.672, 5.896, 14.882], [8.988, 3.405, 15.158], [1.522, 9.186, 15.603], [1.857, 0.55, 13.645], [4.523, 1.645, 17.052], [6.845, 5.967, 10.349], [3.392, 3.005, 13.512], [9.77, 9.167, 17.573], [10.279, 1.837, 12.917], [6.104, 4.052, 11.236], [5.827, 8.897, 19.238], [0.337, 9.081, 19.292], [1.623, 7.958, 18.287], [7.703, 6.116, 13.138], [7.459, 6.268, 16.941]]}, "structure_after_r2SCAN": {"cell_angstrom": [10.5, 10.5, 30.0], "elements": "O Si Si Si O O O Si O O O Si Si O Si O Si Si Si O Si O O Si O O O Si Si O O O O O Si O O Si O O Si O O O O Si O O Si O O O O Si O Si O O O Si Si O O Si O O O O O O O O Hf O O Hf O O O O Hf O O Hf Hf O Hf O O O Hf O Hf O O O O O Hf O Hf O O O Hf O O Hf O O Hf Hf O O Hf O O O O Hf Hf O O O O Hf O Hf O O Hf O O O Hf O O O Hf O Hf O O Hf O O O O O O Ti O O O O O O O O O O Ti O U O O U U Ti O Ti U", "tags": "1110001111100100011011100101100111000101100000110010101100000111001000012121221112122112221111122121211122121111212222112211112222121122222211211111111111111111111111111111", "positions_angstrom": [[9.459, 6.672, 16.84], [4.38, 6.868, 13.869], [6.422, 7.307, 9.425], [1.159, 3.825, 6.217], [6.919, 7.622, 6.233], [6.469, 1.469, 6.454], [0.05, 4.237, 10.22], [0.982, 4.608, 11.523], [1.9, 5.897, 11.172], [7.223, 0.409, 11.21], [2.918, 8.327, 10.728], [8.874, 3.632, 6.542], [10.361, 4.846, 8.718], [1.979, 6.432, 16.06], [3.841, 4.795, 6.021], [1.033, 4.197, 7.804], [7.846, 0.888, 7.131], [8.07, 1.261, 10.158], [4.16, 9.273, 10.293], [4.77, 3.497, 5.622], [9.958, 8.369, 13.029], [9.655, 1.027, 10.177], [0.695, 7.958, 12.083], [8.081, 8.376, 7.116], [1.217, 0.791, 8.454], [5.478, 2.152, 12.196], [1.856, 8.238, 7.634], [8.354, 10.046, 16.975], [0.383, 0.078, 9.663], [8.982, 2.022, 6.836], [10.392, 9.069, 9.086], [5.624, 7.042, 12.84], [5.475, 8.364, 10.161], [7.463, 4.626, 12.464], [2.26, 1.358, 7.351], [3.602, 4.779, 7.62], [3.718, 9.927, 8.844], [5.894, 0.548, 12.124], [2.317, 4.683, 5.428], [7.608, 2.822, 10.31], [2.468, 10.636, 14.867], [7.567, 8.204, 8.676], [1.594, 2.268, 6.202], [10.159, 4.002, 5.591], [4.715, 6.122, 5.699], [6.066, 3.047, 6.505], [2.162, 3.478, 11.897], [4.584, 10.394, 11.382], [0.318, 7.854, 8.11], [0.245, 6.421, 8.884], [1.172, 0.191, 11.112], [8.157, 9.908, 6.575], [4.726, 4.57, 12.393], [4.162, 3.597, 8.562], [10.559, 4.76, 12.847], [2.143, 7.377, 11.774], [7.372, 3.883, 5.98], [3.384, 2.216, 8.163], [7.768, 0.681, 8.717], [3.17, 9.232, 7.468], [5.41, 7.195, 6.709], [4.333, 3.906, 10.102], [3.018, 7.281, 13.12], [0.497, 0.65, 12.562], [5.585, 6.609, 8.224], [2.811, 0.039, 6.574], [10.467, 2.603, 16.264], [9.612, 7.793, 6.989], [8.996, 4.578, 7.865], [4.389, 8.449, 6.777], [5.712, 3.369, 8.077], [10.107, 7.801, 14.509], [4.484, 0.603, 23.871], [4.596, 2.609, 14.844], [5.956, 0.604, 22.486], [2.918, 0.742, 20.089], [3.191, 9.361, 24.244], [8.476, 7.602, 22.292], [2.288, 2.54, 20.682], [8.336, 0.852, 16.073], [8.361, 2.789, 16.66], [8.479, 4.103, 22.293], [1.999, 9.407, 20.468], [4.484, 4.104, 23.874], [7.068, 5.856, 22.778], [10.141, 2.278, 20.78], [7.279, 4.164, 19.663], [5.951, 7.605, 22.484], [0.385, 2.353, 24.294], [0.384, 9.355, 24.297], [5.567, 9.643, 15.154], [7.669, 4.642, 17.623], [0.249, 4.074, 20.304], [7.033, 9.174, 20.635], [3.268, 5.92, 18.606], [3.23, 0.605, 22.286], [5.632, 9.352, 24.299], [5.685, 6.362, 16.984], [9.736, 4.103, 23.874], [7.536, 7.645, 18.614], [1.817, 5.858, 22.772], [3.589, 2.032, 18.56], [7.166, 2.366, 20.668], [4.861, 10.667, 19.816], [1.821, 2.356, 22.771], [0.7, 7.607, 22.481], [7.32, 8.929, 16.319], [7.071, 2.354, 22.779], [3.932, 10.315, 14.347], [9.571, 9.782, 20.063], [0.68, 7.878, 16.177], [2.333, 7.366, 19.726], [5.956, 4.105, 22.487], [7.159, 5.936, 20.673], [1.82, 9.356, 22.77], [0.705, 0.606, 22.481], [0.382, 5.855, 24.297], [5.629, 5.855, 24.3], [1.827, 5.548, 20.636], [8.699, 1.16, 20.156], [9.734, 7.604, 23.874], [8.482, 0.598, 22.294], [4.401, 8.154, 19.329], [5.298, 4.135, 19.487], [3.385, 3.751, 16.969], [1.557, 2.325, 17.355], [3.228, 4.106, 22.29], [9.738, 0.602, 23.873], [8.442, 5.856, 24.248], [8.445, 2.356, 24.249], [3.371, 4.043, 19.515], [3.188, 5.86, 24.243], [4.153, 5.403, 14.591], [5.105, 10.59, 16.897], [7.069, 9.354, 22.777], [3.224, 7.614, 22.288], [0.703, 4.106, 22.482], [3.192, 2.357, 24.243], [4.481, 7.606, 23.872], [5.632, 2.354, 24.3], [3.658, 5.668, 16.594], [0.195, 7.59, 19.73], [8.442, 9.354, 24.25], [8.725, 7.287, 20.229], [6.247, 2.545, 16.934], [4.709, 7.844, 15.126], [7.636, 10.499, 18.42], [1.314, 3.815, 18.647], [6.344, 10.4, 13.525], [9.328, 5.313, 19.818], [10.297, 3.406, 14.118], [8.727, 2.594, 18.639], [9.967, 9.996, 13.023], [8.578, 7.784, 12.377], [1.823, 3.584, 14.477], [2.67, 1.272, 16.029], [1.293, 0.709, 18.657], [7.504, 6.374, 14.608], [8.732, 3.73, 14.883], [1.623, 9.419, 15.4], [1.8, 0.855, 13.55], [4.629, 1.983, 16.864], [6.832, 6.126, 10.468], [3.454, 3.228, 13.474], [9.834, 9.411, 17.311], [10.202, 2.047, 12.879], [6.155, 4.042, 11.147], [5.932, 9.253, 18.961], [0.459, 9.458, 18.984], [1.729, 8.318, 18.024], [7.373, 6.509, 12.836], [7.577, 6.546, 16.706]]}, "run_times": ["melt and quench of 2 cells with the learned potential PET-MAD, 64 runs (172 atoms): 2,239 to 7,518 s each on 4 vCPUs (AMD EPYC, Intel Xeon).", "r²SCAN relaxation, 127 runs (172 atoms): 419 to 7,161 s each on 16 vCPUs (AMD EPYC, Intel Xeon).", "HSE06 single point, 3 runs (172 atoms): 728 to 854 s each on 16 vCPUs (AMD EPYC)."]}